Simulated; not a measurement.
{"formula": "Ba2Ni(BO3)2", "space_group": "R-3m", "property": "orbital make-up of the electronic states", "method": {"name": "r²SCAN+U (U = 2.4 eV on Ni), with Löwdin's projections of the states", "program": "our DFT code", "known_error": "In our tests on eleven compounds of Cr to Ni, VASP's U, which acts on other orbitals than our DFT code's, gave the d states 1 to 9 points more of the valence edge, in one made the lowest empty state another band's, and moved the d states' centre up by up to 0.4 eV and the anion's p down by up to 0.6 in the five where those were compared, while another choice of orbitals often changes a share by 10 to 60% of itself."}, "notes": ["Our DFT code projects the states on free atoms' orbitals, made orthogonal by Löwdin's method, and our own script averages over energy, so counts and shares are approximate.", "A shell's centre is the mean energy of the middle 80% of its filled states, over all its element's atoms, and its marks are the means around their 10% and 90% points. Its count includes its share of the bonds, so a formally empty shell has one too.", "What a shell has below the lowest energy that is counted, as in the 2s bands of N, O and F, is left out, so its count can be short.", "Energies are from the valence-band top, and states are counted down to −12 eV, or −17 for Ba 5p. A shell may have gaps between its marks, so its centre is a mean and needn't be a level. Weight in a distant band can pull a mark far out, and the centre too.", "The U lowers the filled states of the shell that it acts on and raises the empty ones, so these figures depend on its size.", "The shares of the highest filled and the lowest empty state are means over any states that are degenerate with them. Those within 0.3 eV can differ, since a flatter band nearby can outweigh that state.", "The rest of the states lies in shells that aren't named, such as most elements' outer s, or in no orbital, as between the atoms. Most metals' empty p shells aren't projected on, so their neighbours' counts and shares take in part of that weight.", "The empty d shell of Ba is projected on for the shares, and not for the counts.", "The d shell of Ba is wide enough to take in part of the neighbours' states, so its weight in the filled states can be too high.", "These states are calculated without spin–orbit coupling, which would split Ba 5p.", "The remaining notes are on the crystal's structure and ground state.", "In our tests on oxides of divalent Mn or Ni, the gap in r²SCAN with a U was mostly too narrow, by up to 1.8 eV.", "r²SCAN+U can choose the wrong magnetic order, or give one to a crystal that really has none."], "structure": {"cell": {"a": 5.343, "c": 16.49}, "sites": [["Ba", "6c", 0, 0, 0.2239], ["Ni", "3a", 0, 0, 0], ["B", "6c", 0, 0, 0.4096], ["O", "18h", 0.1498, 0.8502, 0.5901]], "relaxed_in": "r²SCAN+U (U = 2.4 eV on Ni)", "starting_structure": "a calculated one from the Open Quantum Materials Database"}, "values": {"filled_shells": {"Ba 5p": {"electrons_per_atom": 5.9, "centre_eV": -10.55, "lower_mark_eV": -11.0, "upper_mark_eV": -8.8}, "Ni 3d": {"electrons_per_atom": 8.2, "centre_eV": -2.65, "lower_mark_eV": -5.1, "upper_mark_eV": -0.8}, "B 2p": {"electrons_per_atom": 1.1, "centre_eV": -4.2, "lower_mark_eV": -6.5, "upper_mark_eV": -2.5}, "O 2p": {"electrons_per_atom": 5.1, "centre_eV": -2.52, "lower_mark_eV": -5.7, "upper_mark_eV": -0.5}}, "shares_within_0.3_eV_of_the_valence_band_top_percent": {"O 2p": 82, "Ni 3d": 13, "Ba 5d": 2, "the rest": 3}, "shares_within_0.3_eV_of_the_conduction_band_bottom_percent": {"Ni 3d": 85, "O 2p": 7, "B 2p": 4, "the rest": 4}, "shares_of_the_highest_filled_state_percent": {"O 2p": 99, "the rest": 1}, "shares_of_the_lowest_empty_state_percent": {"Ni 3d": 84, "B 2p": 6, "O 2p": 4, "the rest": 5}}, "ground_state": {"method": "r²SCAN+U", "program": "our DFT code", "energy_above_hull_meV_per_atom": 5, "magnetic_order": "antiferromagnetic"}, "repeats": [{"of": "the analysis of the shells", "report": ["Our own script projected VASP's r²SCAN+U states of our DFT code's structure on free atoms' orbitals, made orthogonal by Löwdin's method, so counts and shares are approximate.", "Filled states per atom, of the shells that this analysis covers, with their centre, and in brackets their mean energies around the 10% and the 90% mark: Ba 5p, 5.9 electrons at −10.56 eV (−11.05 to −8.83); Ni 3d, 8.2 electrons at −2.22 eV (−4.77 to −0.55); B 2p, 1.1 electrons at −4.22 eV (−6.43 to −2.48); O 2p, 5.1 electrons at −2.54 eV (−5.74 to −0.47).", "Energies are from the valence-band top, and states are counted down to −12 eV, or −17 for Ba 5p. A shell may have gaps between its marks, and a little weight in a distant band can pull either one far out.", "The highest energy at which Ba 5p holds most of the states is −9.95 eV, and the next band begins 2.80 eV above that.", "VASP's U acts on other orbitals than our DFT code's. In our tests on eleven crystals it gave the metal's d states 1 to 9 percentage points more of the valence edge, and in one the lowest empty state was another band's. It put the d states' centre up to 0.4 eV higher in the five where that was compared, and in two of those the anion's p centre 0.3 to 0.6 eV lower."]}, {"of": "the analysis of the band edges", "report": ["Our own script projected VASP's r²SCAN+U states of our DFT code's structure on free atoms' orbitals, made orthogonal by Löwdin's method, so counts and shares are approximate.", "States within 0.3 eV of the valence-band top: 76% O 2p, 19% Ni 3d, 2% Ba 5d and 3% in other orbitals. The highest filled state itself is 99% O 2p.", "States within 0.3 eV of the conduction-band bottom: 85% Ni 3d, 6% O 2p, 4% B 2p and 4% in other orbitals. The lowest empty state itself is 84% Ni 3d, 6% B 2p, 4% O 2p and 5% in other orbitals.", "The analysis covers only Ba 5d, Ni 3d, B 2p and O 2p, so any other shell, such as the s of Ba and Ni, counts among the other orbitals, however large its part.", "VASP's U acts on other orbitals than our DFT code's. In our tests on eleven crystals it gave the metal's d states 1 to 9 percentage points more of the valence edge, and in one the lowest empty state was another band's. It put the d states' centre up to 0.4 eV higher in the five where that was compared, and in two of those the anion's p centre 0.3 to 0.6 eV lower."]}], "notes_on_the_results": {"notes": ["The highest energy at which Ba 5p holds most of the states is −9.94 eV, and the next band begins 2.80 eV above that."]}, "run_times": {"this_property": ["Our DFT code, r²SCAN+U single point with density of states, 2 runs (22 atoms, 60 k-points, 693-point k-mesh for the density of states, spin-polarised): 28 to 38 s each on 16 vCPUs (AMD EPYC).", "Of these, the runs added for the analysis of the shells (methods run: r²SCAN+U) used 7.5 vCPU-minutes.", "Of these, the runs added for the analysis of the band edges (methods run: r²SCAN+U) used 10 vCPU-minutes.", "A calculation may also rest on runs that weren't added for it."]}}